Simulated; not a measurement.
{"formula": "BiOBr", "space_group": "P4/nmm", "property": "phonon spectrum", "method": {"name": "harmonic phonons by finite displacements in r²SCAN+rVV10", "program": "The DFT code for the forces and phonopy 4.13 for the interpolation, with our own scripts for the force constants and sums", "known_error": "In our tests of r²SCAN on insulators without moments, the highest optical frequency at Γ, without any longitudinal shift, was typically 1.3% from the measured one (91 crystals) and the entropy at 298 K 1.2% (62), with nine in ten within about 6 and 4%, but one soft polar mode was 30% too low."}, "notes": ["The force constants are from frozen waves at 12 distinct wavevectors, on a superlattice that is at least 15 Å across.", "The LO–TO splitting is from Born charges and ε∞ found by perturbation theory with r²SCAN.", "The optical frequencies at Γ are without the shift of the longitudinal modes.", "The sums over the modes are given whether or not the crystal survives to each temperature, and leave out anharmonicity and thermal expansion.", "An instability between the calculated wavevectors could be missed, as could a weak one to a uniform strain.", "The Debye temperature is that of a Debye spectrum with the same mean frequency, and can lie far from the usual one, which rests on the sound waves.", "The dispersion's lines are in the reciprocal axes of the conventional cell, and run from Γ up to the wave that doubles the primitive cell. A point with * is interpolated, which is least sure for the lowest branches, and can make a real mode imaginary. At ζ = 0 the longitudinal modes have their shift for that direction.", "The vibrations are calculated without spin–orbit coupling, which can shift them with such heavy atoms.", "The remaining notes are on the crystal's structure and ground state.", "Without spin–orbit coupling, a wide gap in r²SCAN+rVV10 of an oxide of Bi is typically within about 10% of the measured edge of absorption.", "With spin–orbit coupling a gap in r²SCAN+rVV10 is usually too narrow, so it needn't be nearer the real one than the gap without."], "structure": {"origin_choice": 2, "cell": {"a": 3.919, "c": 8.161}, "sites": [["Bi", "2c", 0.25, 0.25, 0.1525], ["O", "2a", 0.75, 0.25, 0], ["Br", "2c", 0.25, 0.25, 0.6576]], "relaxed_in": "r²SCAN+rVV10", "starting_structure": "a measured one from the Crystallography Open Database"}, "values": {"has_imaginary_modes": false, "highest_frequency_cm-1": 526, "optical_frequencies_at_gamma_cm-1": [62, 62, 67, 67, 91, 91, 105, 115, 166, 271, 271, 388, 434, 434, 472], "highest_longitudinal_frequency_at_gamma_cm-1": 526, "frequencies_at_zone_boundary_cm-1": {"Z": [20, 20, 28, 66, 66, 75, 75, 81, 81, 101, 138, 165, 271, 271, 388, 434, 434, 526], "R": [60, 60, 69, 69, 92, 92, 95, 95, 112, 112, 154, 154, 371, 371, 377, 377, 419, 419], "X": [60, 60, 70, 70, 92, 92, 95, 95, 113, 113, 152, 152, 371, 371, 378, 378, 419, 419], "M": [71, 71, 90, 90, 97, 97, 110, 110, 111, 111, 158, 158, 259, 259, 316, 316, 488, 488], "A": [72, 72, 94, 94, 96, 96, 107, 107, 111, 111, 158, 158, 259, 259, 316, 316, 485, 485]}, "dispersion_cm-1": {"(ζ, 0, 0)": {"ζ = 0": [0, 0, 0, 62, 67, 67, 91, 91, 105, 115, 121, 166, 271, 388, 425, 434, 434, 472], "ζ = 1/8*": [18, 27, 41, 66, 67, 79, 92, 93, 108, 108, 127, 160, 283, 385, 423, 426, 431, 468], "ζ = 1/4": [37, 45, 66, 72, 76, 92, 95, 96, 99, 125, 133, 147, 312, 378, 403, 415, 420, 457], "ζ = 3/8*": [54, 54, 63, 79, 88, 93, 97, 97, 103, 125, 145, 146, 346, 371, 382, 403, 410, 439], "ζ = 1/2": [60, 60, 70, 70, 92, 92, 95, 95, 113, 113, 152, 152, 371, 371, 378, 378, 419, 419]}, "(ζ, ζ, 0)": {"ζ = 0": [0, 0, 0, 62, 67, 67, 91, 91, 105, 115, 121, 166, 271, 388, 425, 434, 434, 472], "ζ = 1/8*": [26, 28, 60, 67, 74, 85, 94, 94, 105, 109, 132, 156, 264, 381, 420, 420, 437, 467], "ζ = 1/4": [51, 54, 75, 85, 86, 95, 97, 101, 111, 118, 130, 151, 250, 366, 375, 377, 454, 469], "ζ = 3/8*": [68, 70, 85, 88, 89, 98, 100, 108, 108, 122, 145, 157, 252, 304, 336, 337, 476, 480], "ζ = 1/2": [71, 71, 90, 90, 97, 97, 110, 110, 111, 111, 158, 158, 259, 259, 316, 316, 488, 488]}, "(0, 0, ζ)": {"ζ = 0": [0, 0, 0, 62, 62, 67, 67, 91, 91, 115, 128, 166, 271, 271, 388, 434, 434, 526], "ζ = 1/8*": [8, 8, 10, 63, 63, 68, 68, 90, 90, 112, 130, 166, 271, 271, 388, 434, 434, 526], "ζ = 1/4*": [15, 15, 19, 65, 65, 69, 69, 88, 88, 107, 134, 165, 271, 271, 388, 434, 434, 526], "ζ = 3/8*": [19, 19, 25, 66, 66, 72, 72, 84, 84, 103, 137, 165, 271, 271, 388, 434, 434, 526], "ζ = 1/2": [20, 20, 28, 66, 66, 75, 75, 81, 81, 101, 138, 165, 271, 271, 388, 434, 434, 526]}}, "density_of_states": {"bin_width_cm-1": 40, "percent_of_modes": [3, 18, 34, 12, 0, 0, 3, 3, 5, 9, 6, 7, 1, 0]}, "mean_frequency_cm-1": 191, "mean_frequency_by_element_cm-1": {"Bi": 97, "O": 377, "Br": 101}, "debye_temperature_of_the_mean_frequency_K": 367, "widest_gap_cm-1": 82, "branch_groups": [{"branches": 12, "range_cm-1": [0, 166], "kinetic_energy_percent": {"Br": 50, "Bi": 49}}, {"branches": 6, "range_cm-1": [248, 526], "kinetic_energy_percent": {"O": 98}}], "zero_point_energy_meV_per_atom": 35.6, "vibrational_free_energy_meV_per_atom": {"50 K": 35, "100 K": 30, "200 K": 8, "298 K": -23, "600 K": -162, "1000 K": -404}, "vibrational_entropy_J_per_K_mol_atoms": {"50 K": 5.4, "100 K": 14.0, "200 K": 26.5, "298 K": 35.2, "600 K": 51.7, "1000 K": 64.2}, "isochoric_heat_capacity_J_per_K_mol_atoms": {"50 K": 9.4, "100 K": 15.3, "200 K": 20.5, "298 K": 22.6, "600 K": 24.3, "1000 K": 24.7}, "isochoric_specific_heat_at_298_K_J_per_g_K": 0.222, "mean_on_site_force_constant_N_per_m": {"Bi": 150, "O": 139, "Br": 52}, "rms_displacement_along_one_axis_at_298_K_Å": {"Bi": 0.093, "O": 0.09, "Br": 0.109}, "rms_displacement_along_one_axis_at_0_K_Å": {"Bi": 0.033, "O": 0.056, "Br": 0.047}, "rms_displacement_by_axis_at_298_K_Å": {"Bi": {"c": 0.102, "perpendicular to c": 0.089}, "O": {"c": 0.104, "perpendicular to c": 0.083}, "Br": {"c": 0.109, "perpendicular to c": 0.109}}}, "measured": ["Measured: Debye temperature 168 K (matlockite (PbFCl type), single crystal)."], "ground_state": {"method": "r²SCAN+rVV10", "program": "dft", "energy_above_hull_meV_per_atom": 0, "magnetic_order": "none"}, "notes_on_the_results": {"notes": ["The zone's boundary is listed only where a wave doubles the cell. The softest mode there has 86% of its kinetic energy on Bi and 10% on Br, and moves the atoms mostly perpendicular to c. Bi moves furthest."]}, "run_times": {"this_property": ["r²SCAN+rVV10 single point, 20 runs: from 7 s (6 atoms, 128 k-points) to 22 s (12 atoms, 64 k-points) on 4 vCPUs (AMD EPYC), summing to 5.5 min.", "r²SCAN+rVV10 single point, 18 runs (24 atoms, 32 k-points): 11 to 19 s each on 16 vCPUs (AMD EPYC), summing to 4.3 min.", "r²SCAN DFPT permittivity and Born charges with their ground state (6 atoms, 128 k-points, further k-points of its own for the field's response): 14 s on 4 vCPUs (AMD EPYC).", "phonopy, phonon spectrum and thermal properties from given force constants (6 atoms): 2 s on 4 vCPUs (AMD EPYC).", "phonopy, phonon density of states from given force constants (6 atoms): 2 s on 4 vCPUs (AMD EPYC).", "phonopy, phonon dispersion from given force constants (6 atoms): 2 s on 4 vCPUs (AMD EPYC).", "Together these used 93 vCPU-minutes."]}}